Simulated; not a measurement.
{"formula": "Y6IrAs2", "space_group": "P-62m", "property": "a calculation that gave no result", "of": {"calculation": "a calculation of field gradients", "settings": {"element": "Ir", "spin_orbit": false}}, "method": {"name": "a calculation of field gradients, for the crystal as relaxed in r²SCAN+rVV10", "program": "dft"}, "notes": ["The remaining notes are on the crystal's structure and ground state.", "r²SCAN+rVV10 can give a metal moments that are too large, or that the real one lacks, and can choose the wrong order."], "structure": {"cell": {"a": 7.932, "c": 4.097}, "sites": [["Y", "3f", 0.4067, 0, 0], ["Y", "3g", 0.751, 0, 0.5], ["Ir", "1a", 0, 0, 0], ["As", "2d", "1/3", "2/3", 0.5]], "relaxed_in": "r²SCAN+rVV10", "starting_structure": "a calculated one from the Alexandria database"}, "ground_state": {"method": "r²SCAN+rVV10", "program": "dft", "energy_above_hull_meV_per_atom": 83, "magnetic_order": "ferromagnetic"}, "notes_on_the_results": {"notes": ["The electrons settled in another state when they were calculated again."]}, "run_times": {"this_calculation": ["r²SCAN+rVV10 single point with electric field gradients, 3 runs (9 atoms, spin-polarised, 800 eV cutoff): from 5.7 min (1,024 k-points) to 10 min (2,420 k-points) on 16 vCPUs (AMD EPYC), summing to 22 min."]}}